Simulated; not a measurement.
{"property": "binding of a point defect to a dislocation", "host": "Si", "host_structure": "diamond-cubic", "dislocation": "90° Shockley partial", "burgers_vector": "1/6⟨112⟩, 2.22 Å long", "line": "⟨110⟩", "glide_plane": "{111}", "form": "glide set, with the single-period reconstruction, which in r²SCAN lies 0.06 eV/Å above the lowest form found", "defect": "interstitial Pt", "series": ["Interstitials at the 90° Shockley partial (single period) in Si, by defect", "Interstitial Pt at the dislocations of Si, by dislocation", "Interstitial Pt at the 90° Shockley partial (single period) in diamond-cubic elements, by host"], "definition": "The defect's energy in the perfect crystal less that at its best place found at the core, each over the same cell without it, so that a positive value means attraction. The defect is defined by the atoms added and removed, and may take any shape. The main value has the Fermi level at the middle of each method's own gap, and on each side the charge that HSE06 makes stable there, among those found. The cores' own bands keep their filling.", "cell": "A periodic cell of 576 atoms, 15.4 Å long along the line, has two straight dislocations of opposite sign, joined by a ribbon of intrinsic stacking fault. Each lies 19 Å from the nearest other, and the cell was strained to cancel its mean stress, except along the line. One dislocation takes the defect.", "method": "Plane-wave PAW DFT in our DFT code, at 0 K, with no vibrations or spin–orbit coupling. Every run has a cutoff of 330 eV (the middle of its fade, and below the program's default for many elements) and Gaussian smearing of 0.01 eV. r²SCAN relaxed the structures, at its own lattice. The values in HSE06 and a dielectric-dependent r²SCAN hybrid (8.5% exact exchange, which is 1/ε∞ in r²SCAN) are single points on those. Each supercell's energy follows our DFT code's search for lower electronic states, magnetic ones included. The reference is a perfect supercell of 576 atoms with the same length along the line. Forces are under 0.02 eV/Å, at the k-point (¼, ¼, ¼). Charged cells have Kumagai and Oba's correction, with r²SCAN's static permittivity (a mean of 11.7), and the two cells are aligned by the potential at the atoms farthest from the cores. A charge counts only where our own test finds its carriers bound to the defect, and not spread through the cell or along a core. A carrier that only a hybrid's own relaxation would trap is missed.", "search": "At the core the learned potential PET-MAD made 96 relaxations, from unlike hollows and other places and from random leaps. At each charge of the main search another learned potential relaxed 76 starts. In 168 more in all, the interstitial had changed places with a near atom. DFT relaxed 24 structures: the lowest of those, and at other charges its own lowest. The perfect crystal was searched likewise, with 3 in DFT.", "known_errors": "This kind of calculation missed its small check against measurements. In Si, r²SCAN binds neutral O 44% and neutral B 90% more strongly than measured, and neutral Au 53% more weakly, though measurements average over sites. A weaker check of sites, mostly against images of nitride alloys, passed with 9 of 10: in eight cases in GaN, AlN and diamond (four from one experiment) r²SCAN puts the solute on the observed side of the core, as its size alone would, and in GaN it picks the dislocation that gathers more Al, but not the one that gathers more Mg. Binding energies in other hosts, and the charge levels, are unchecked. In 15 repeats, a cell with 1.8 times the atoms changed r²SCAN's binding by 0.025 eV (3%) on average, and by up to 0.08 eV (20%) for a charged dopant in GaAs. In 5, a longer line changed it by 0.016 eV (1%) on average. In 29 random cases, two searches from different seeds, one twice as wide and neither with exchanges of atoms, gave main values within 0.05 eV in 25. For a vacancy and an interstitial in SiC they differed by 0.6 and 0.7 eV (19 and 66%). In 6 cases the energy at some charge differed by over 0.1 eV, so the other charges and the levels are less sure. On 67 bindings in 14 semiconductors, r²SCAN in VASP differed by 0.024 eV (2%) on average, and at most by 0.18 eV (43%), for Cu in InP. That leaves out five in which VASP ended in another spin state, and those in which it gave no value. In 58 tests of r²SCAN, PBEsol and RPBE on small cells, these settings gave forces within 0.5% of those at 600 eV with the default cores.", "doubts": ["Some of these results are doubtful; see the notes after them."], "charge": {"at_the_core": 0, "in_the_perfect_crystal": 0}, "binding_energy_eV": {"r²SCAN": 1.2, "HSE06": 1.17, "dielectric-dependent r²SCAN hybrid": 1.21}, "agreement": "All find attraction. They span 0.04 eV, or 3% of their mean size.", "by_charge": {"+2": {"r²SCAN at the core": "leaves holes in a band", "r²SCAN in the perfect crystal": "not calculated"}, "+1": {"r²SCAN at the core": "6 Si at 2.34–2.67 Å, 0.9 μB", "r²SCAN in the perfect crystal": "not calculated"}, "0": {"r²SCAN at the core": "6 Si at 2.34–2.76 Å, 0.0 μB", "r²SCAN in the perfect crystal": "6 Si at 2.40 Å, 0.0 μB", "binding_eV": {"r²SCAN": 1.2, "HSE06": 1.17}}, "−1": {"r²SCAN at the core": "5 Si at 2.32–2.46 Å, 1.0 μB", "r²SCAN in the perfect crystal": "not calculated"}, "−2": {"r²SCAN at the core": "5 Si at 2.35–2.45 Å, 0.0 μB", "r²SCAN in the perfect crystal": "not calculated"}}, "charge_levels": {"about": "Transitions between the charges that count, in eV above the perfect crystal's valence edge, so with no shallow, hydrogen-like ones. HSE06 has only the charges that r²SCAN makes stable in or near its gap, at the core or in the crystal. The core's are given only within the window in which the clean core stays neutral, as judged by the clean array's bands and by opening a bond to trap two carriers.", "r²SCAN": {"crystal's_gap": 0.77, "in_the_perfect_crystal": "none found", "window": [0.08, 0.59], "at_the_core": "none found", "binding_eV_with_the_Fermi_level_at_the_window's_ends": [1.2, 1.2]}, "HSE06": {"crystal's_gap": 1.15, "in_the_perfect_crystal": "none found", "window": [0.1, 0.98], "at_the_core": {"+1/0": 0.16, "0/−2": 0.91}, "binding_eV_with_the_Fermi_level_at_the_window's_ends": [1.23, 1.31]}}, "by_place": {"about": "r²SCAN's binding at each unlike place that it relaxed, with the charge 0 there and in the perfect crystal.", "columns": ["x from the core's middle (Å)", "y", "the clean site's volume (% over the crystal's)", "nearest atoms", "binding (eV)"], "rows": [[1.5, 1.5, 2.7, "6 Si at 2.34–2.76 Å", 1.2], [0.0, 0.0, -0.1, "6 Si at 2.37–2.81 Å", 1.18], [-0.1, 1.1, 2.1, "7 Si at 2.40–2.74 Å", 1.17], [0.2, 0.1, -0.1, "6 Si at 2.34–2.84 Å", 0.97], [-0.2, 2.9, 5.2, "6 Si at 2.35–2.83 Å", 0.8], [0.2, 1.4, 2.7, "6 Si at 2.37–2.75 Å", 0.79], [2.6, -1.0, -1.7, "6 Si at 2.34–2.71 Å", 0.77], [0.9, 0.4, 0.7, "5 Si at 2.35–2.46 Å", 0.64]]}, "structures_in_r²SCAN": {"about": "Of the main states. Atoms are given in Å from the guest, with z along the line, and at the core y normal to {111}. The crystal's nearest neighbours are 2.36 Å apart. An interstitial's clean site is the six nearest atoms of the clean cell. A Löwdin charge depends on its basis, and suits only a comparison of the two places.", "clean_core": {"period_ang": 3.85, "in_7.70_ang_of_line": {"rings_of_3_4_5_or_7_atoms": {"5": 2, "7": 6}, "atoms_without_their_four_usual_neighbours": {}}, "shortest_and_longest_bonds_ang": {"Si–Si": [2.31, 2.45]}, "least_and_greatest_bond_angle_deg": [97, 134]}, "at_the_core": {"ang_from_the_core's_middle": 2.1, "side": "away from the extra half-plane (stretched)", "clean_site's_Voronoi_volume_percent_over_the_crystal's": 2.7, "electron's_potential_energy_at_the_clean_site_over_the_far_atoms'_eV": -0.18, "nearest_atoms": "6 Si at 2.34–2.76 Å", "host_atoms_that_moved_over_0.3_bonds": 0, "Lowdin_charge_e": 0.35, "moment_added_to_the_cell_muB": 0.0, "atoms": ["Pt 0.00 0.00 0.00", "Si -0.37 -2.20 0.69", "Si 0.95 -1.07 -1.85", "Si -1.01 2.10 -0.25", "Si 0.48 1.22 2.01", "Si 0.43 1.30 -2.09", "Si 0.80 -1.14 2.38", "Si -3.26 1.25 -0.30", "Si -2.63 -2.10 1.37", "Si -3.51 -1.12 -0.54", "Si 2.65 2.11 1.89", "Si 2.63 2.13 -2.00", "Si 3.77 1.33 -0.05", "Si -0.26 -2.06 -3.50", "Si 3.15 -1.87 -1.84", "Si -2.51 -2.05 -2.54", "Si 3.05 -1.87 2.06", "Si 4.10 -1.03 0.11"]}, "in_the_perfect_crystal": {"nearest_atoms": "6 Si at 2.40 Å", "host_atoms_that_moved_over_0.3_bonds": 0, "Lowdin_charge_e": 0.32, "moment_added_to_the_cell_muB": 0.0, "relaxation_volume_from_the_cell's_pressure_ang3": 14.0, "atoms": ["Pt 0.00 0.00 0.00", "Si 1.77 1.26 -1.03", "Si -0.59 -2.09 -1.03", "Si 0.59 2.09 1.03", "Si -1.77 -1.26 1.03", "Si -1.78 1.26 1.02", "Si 1.78 -1.26 -1.02", "Si -1.65 1.17 -2.85", "Si 1.65 -1.17 2.85", "Si 0.57 1.99 -2.91", "Si -1.68 -1.21 -2.91", "Si 1.68 1.20 2.91", "Si -0.57 -1.99 2.91", "Si -2.81 1.99 -0.96", "Si 2.81 -1.99 0.96"]}}, "notes_on_the_results": {"doubts": ["With the guest taken out again, the dislocation relaxed up to 0.41 eV below the clean cell in r²SCAN. In every method such a fall is taken off the binding of each state whose core has changed in that way, which the main one's hasn't. A state that is only about halfway there is unsure by the whole fall, and a level includes any difference between its two charges' falls."]}, "run_times": ["r²SCAN relaxation of the host alone in the dipole's cell, with a search for lower electronic states, in our DFT code (576 atoms): 340 s on 32 vCPUs (AMD EPYC).", "a search of a defect's sites and shapes, with the learned potential PET-MAD, 2 runs (576 atoms): 307 to 460 s each on 16 vCPUs (AMD EPYC, Intel Xeon).", "r²SCAN relaxation of the defect in the dipole's cell, with a search for lower electronic states, in our DFT code, 24 runs (577 atoms): 35 to 97 s each on one H100.", "relaxations with a learned potential, and not DFT, 12 runs (577 atoms): 2 to 24 s each on one shared H100.", "r²SCAN relaxation of the host after the guest has left, in the dipole's cell, with a search for lower electronic states, in our DFT code, 4 runs (576 atoms): 26 to 35 s each on one H100.", "HSE06 single point of the defect in the dipole's cell, with a search for lower electronic states, in our DFT code, 3 runs (577 atoms): 53 to 57 s each on one H100.", "HSE06 single point of the host alone in the dipole's cell, with a search for lower electronic states, in our DFT code (576 atoms): 47 s on one H200.", "r²SCAN relaxation of carriers that the clean core traps, in the dipole's cell, with a search for lower electronic states, in our DFT code, 2 runs (576 atoms): 328 to 1,663 s each on 32 vCPUs (AMD EPYC).", "dielectric-dependent r²SCAN hybrid single point of the defect in the dipole's cell, with a search for lower electronic states, in our DFT code (577 atoms): 67 s on one H100.", "dielectric-dependent r²SCAN hybrid single point of the host alone in the dipole's cell, with a search for lower electronic states, in our DFT code (576 atoms): 59 s on one H200.", "r²SCAN relaxation of the host alone in the perfect supercell, with a search for lower electronic states, in our DFT code (576 atoms): 321 s on 32 vCPUs (AMD EPYC).", "r²SCAN relaxation of the defect in the perfect supercell, with a search for lower electronic states, in our DFT code, 3 runs (577 atoms): 34 to 40 s each on one H100.", "HSE06 single point of the defect in the perfect supercell, with a search for lower electronic states, in our DFT code (577 atoms): 55 s on one H100.", "HSE06 single point of the host alone in the perfect supercell, with a search for lower electronic states, in our DFT code (576 atoms): 47 s on one H100.", "dielectric-dependent r²SCAN hybrid single point of the defect in the perfect supercell, with a search for lower electronic states, in our DFT code (577 atoms): 65 s on one H100.", "dielectric-dependent r²SCAN hybrid single point of the host alone in the perfect supercell, with a search for lower electronic states, in our DFT code (576 atoms): 56 s on one H200."]}